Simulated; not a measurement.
{"material": "amorphous SiO₂/largely crystalline HfO₂ with an oxide layer of 50% Po and 50% Th", "family": "dipole layers between amorphous silica and largely crystalline hafnia", "design": {"dopant": "Th", "codopant": "Po", "share": 50}, "added_cations_1e14_per_cm2": {"Po": 3.63, "Th": 3.63}, "method": "Learned potentials made this structure. NEP89 quenched the two films, and PET-MAD relaxed them, and then, with every mass set to 25 u, melted the middle of the stack at 5000 K, held it at 3200 K for 4.5 ps, cooled it to 1400 K in 9 ps and then to 100 K, and relaxed it. r²SCAN at 500 eV (PAW, Γ point, dipole correction) then relaxed it for up to 12 steps, towards 0.12 eV/Å. Atoms tagged 0 stayed where the potentials put them, and those tagged 2 moved as one body. The undoped stacks' and crystalline oxides' values were calculated beforehand in the DFT code, with the same PAW files. A threshold shift is the vacuum step of a blank, which is the same stack with a layer of HfO₂, less this stack's.", "check_against_measurements": "This method missed its check: for six elements, differences between mean shifts were 0.32 V off, where 0.25 was allowed and predicting no change gives 0.44. That supports a large change's direction, and not its size. The other quantities are unchecked. No measured shift was compared for Po. No measured shift was compared for Th.", "limits": "There is no silicon channel, gate metal or fixed charge, and the layer was put at the interface by hand. The potentials have no explicit long-range electrostatics. PET-MAD's energies favour large dipoles more than r²SCAN's do, so it probably exaggerates differences between layers. The slab's free faces can set its gap. The melt's height is fixed by an assumed volume for each oxide, which the added thickness mostly repeats.", "note": "This is one small glass. Its step scatters from glass to glass by 0.6 to 1.2 V, depending on the layer, so only the mean of many is a prediction. A state's shares are as the DFT code divides it among the atoms, and another division would give other shares.", "zero_of_the_shifts": "The blank only adds HfO₂ to HfO₂, which should shift nothing, yet its vacuum step lies 0.26 ± 0.05 V from that of the stack with no layer, for an unknown cause. So the zero of these shifts is unsure by about that much, and those from the blank were mostly more negative than the measured ones.", "threshold_shift_of_all_cells_V": {"mean": -0.834, "standard_error": 0.07, "cells": 127, "mean_from_the_stack_with_no_layer": -0.569}, "r2SCAN": {"vacuum_step_hafnia_less_silica_eV": -0.128, "slab_gap_eV": 2.324, "highest_filled_state_shares": {"O": 0.93, "Si": 0.0, "Hf": 0.06, "Po": 0.0, "Th": 0.0}, "lowest_empty_state_shares": {"O": 0.43, "Si": 0.01, "Hf": 0.03, "Po": 0.52, "Th": 0.01}, "threshold_shift_V": -0.87, "largest_force_left_eV_per_angstrom": 0.128, "dopants": {"Po": {"effective_coordination_number": 4.02, "oxygen_bond_angstrom": 2.122, "share_of_its_oxygens_on_Si": 0.29, "share_of_its_oxygens_on_Hf": 0.57}, "Th": {"effective_coordination_number": 5.83, "oxygen_bond_angstrom": 2.362, "share_of_its_oxygens_on_Si": 0.39, "share_of_its_oxygens_on_Hf": 0.7}}, "Si_O_Si_bridges": 40, "oxygens_on_one_Si": 16, "O_O_bonds": 0}, "structure_from_the_learned_potentials": {"cell_angstrom": [10.5, 10.5, 30.0], "elements": "O O Si Si Si Si O Si O O O Si O O O O O O O O Si Si Si Si O O O O O O O Si O O O O O O Si O Si O O O Si Si Si Si O O Si Si Si O O O Si O O O O O O Si Si Si O O O O O O Hf O O O Hf O Hf O O Hf Hf O Hf O O O O Hf O Hf Hf O O O O O O O O O O O O O O O O Hf O O Hf Hf O Hf O O O O Hf Hf Hf O Hf Hf Hf Hf O O O O O O Hf O O O O Hf Hf O O Hf O Po O O Po Po O O O O Th O O O O O O O O Th Po Th Th O", "tags": "010000111110011101010010010000100010011011011011111011111011000100110000112111222221222122211122112221212111111212222112121212211211222112112121111111111111111111111111", "positions_angstrom": [[1.488, 1.186, 7.067], [3.736, 1.372, 10.158], [5.208, 3.607, 6.411], [2.001, 6.512, 8.632], [0.108, 1.765, 7.761], [2.524, 10.424, 6.841], [10.335, 0.472, 11.65], [10.054, 10.026, 16.356], [1.764, 2.252, 11.692], [4.319, 3.041, 11.987], [5.787, 5.258, 12.492], [10.142, 4.735, 8.061], [2.964, 9.984, 8.36], [8.116, 7.0, 9.84], [4.311, 9.32, 10.281], [3.167, 3.186, 14.879], [0.076, 7.246, 5.267], [9.929, 8.93, 9.952], [6.92, 10.474, 6.28], [5.168, 9.836, 14.757], [5.449, 0.636, 6.613], [6.545, 5.991, 6.553], [4.492, 4.639, 11.778], [3.738, 6.014, 6.276], [5.057, 3.62, 8.027], [9.789, 2.932, 11.687], [7.717, 6.801, 5.797], [5.443, 2.107, 5.934], [2.614, 6.814, 5.443], [1.752, 9.341, 5.909], [2.439, 7.205, 10.009], [5.653, 4.68, 9.091], [9.348, 0.839, 7.252], [1.266, 7.563, 7.636], [6.887, 4.453, 10.149], [9.539, 5.99, 7.241], [3.376, 6.123, 7.861], [3.504, 0.649, 12.823], [8.209, 5.416, 10.234], [9.103, 8.836, 6.382], [3.023, 8.451, 10.864], [0.291, 1.798, 9.391], [10.342, 3.314, 7.281], [0.488, 9.566, 17.575], [9.477, 4.217, 12.644], [9.23, 7.217, 6.197], [3.377, 1.767, 11.7], [8.319, 8.63, 9.849], [4.463, 4.98, 10.166], [9.182, 4.526, 9.304], [0.299, 1.88, 11.004], [4.172, 0.146, 9.238], [3.06, 6.616, 13.384], [8.888, 5.415, 11.716], [7.486, 9.29, 11.06], [0.135, 9.468, 14.935], [4.602, 2.94, 15.617], [7.96, 9.428, 8.477], [8.308, 3.866, 13.718], [1.774, 9.443, 11.092], [6.523, 4.466, 5.985], [3.907, 4.44, 5.848], [3.986, 0.092, 6.094], [0.169, 9.417, 11.298], [1.427, 7.761, 6.019], [8.323, 10.082, 7.05], [9.324, 0.602, 21.019], [3.476, 7.874, 12.323], [5.176, 6.732, 6.086], [1.083, 5.178, 8.672], [6.45, 5.825, 8.203], [5.37, 0.556, 8.233], [7.572, 1.486, 20.44], [10.419, 4.596, 18.445], [7.566, 4.276, 22.91], [4.578, 1.677, 16.779], [6.097, 9.38, 19.231], [9.154, 5.602, 21.097], [7.567, 8.056, 24.289], [0.571, 6.81, 22.708], [4.066, 4.281, 22.92], [5.817, 5.392, 23.194], [4.065, 8.059, 24.295], [7.634, 5.827, 18.782], [5.817, 0.148, 23.202], [0.567, 4.28, 22.92], [9.316, 1.511, 24.682], [7.179, 0.532, 18.636], [2.316, 1.515, 24.689], [4.066, 2.811, 24.313], [5.817, 1.513, 24.68], [0.448, 5.788, 15.426], [7.462, 6.718, 20.612], [0.82, 3.317, 20.64], [2.317, 9.208, 24.726], [2.316, 3.96, 24.733], [9.624, 1.103, 16.159], [7.12, 7.694, 13.483], [9.313, 3.956, 24.731], [0.569, 9.534, 22.91], [4.059, 1.562, 22.726], [4.661, 5.494, 18.748], [2.315, 6.765, 24.673], [0.439, 1.587, 18.518], [7.565, 1.558, 22.724], [0.322, 3.746, 15.968], [9.104, 6.487, 14.509], [6.061, 8.447, 17.491], [5.629, 7.916, 20.515], [9.08, 8.486, 14.082], [0.514, 7.13, 19.502], [4.054, 6.81, 22.709], [0.443, 5.256, 20.239], [0.568, 8.058, 24.294], [5.819, 9.204, 24.721], [2.317, 0.154, 23.207], [7.567, 9.53, 22.903], [6.848, 6.32, 16.328], [4.308, 10.465, 19.054], [4.065, 9.535, 22.91], [8.065, 7.42, 17.479], [0.566, 2.811, 24.314], [4.204, 1.406, 20.6], [9.318, 6.761, 24.661], [1.33, 7.733, 17.921], [9.316, 5.391, 23.193], [2.316, 5.398, 23.198], [4.073, 6.507, 20.402], [5.903, 0.217, 21.046], [5.82, 3.957, 24.732], [7.94, 8.31, 19.365], [2.35, 0.518, 21.06], [5.815, 6.764, 24.66], [0.568, 1.563, 22.727], [7.566, 2.809, 24.31], [0.344, 4.45, 13.494], [8.408, 2.935, 19.395], [9.315, 9.201, 24.719], [2.396, 5.571, 21.016], [9.724, 2.934, 17.721], [9.318, 0.148, 23.203], [4.162, 6.825, 14.554], [7.565, 6.804, 22.706], [0.634, 1.471, 20.534], [10.021, 6.984, 16.86], [6.189, 9.391, 12.765], [5.888, 5.468, 21.041], [5.872, 2.345, 14.804], [7.046, 5.536, 14.194], [3.104, 9.586, 14.607], [1.594, 6.767, 14.034], [5.794, 2.658, 20.208], [3.148, 8.964, 16.587], [3.206, 7.587, 18.869], [6.338, 4.015, 18.45], [2.026, 6.274, 16.649], [10.124, 8.474, 12.462], [8.547, 9.24, 16.332], [7.74, 10.175, 13.865], [3.167, 5.289, 12.47], [5.0, 4.296, 16.404], [2.214, 0.768, 15.419], [7.74, 2.856, 16.892], [4.406, 6.786, 16.844], [2.903, 0.815, 17.764], [7.057, 0.906, 16.034], [1.196, 2.46, 14.385], [3.191, 2.336, 19.13]]}, "structure_after_r2SCAN": {"cell_angstrom": [10.5, 10.5, 30.0], "elements": "O O Si Si Si Si O Si O O O Si O O O O O O O O Si Si Si Si O O O O O O O Si O O O O O O Si O Si O O O Si Si Si Si O O Si Si Si O O O Si O O O O O O Si Si Si O O O O O O Hf O O O Hf O Hf O O Hf Hf O Hf O O O O Hf O Hf Hf O O O O O O O O O O O O O O O O Hf O O Hf Hf O Hf O O O O Hf Hf Hf O Hf Hf Hf Hf O O O O O O Hf O O O O Hf Hf O O Hf O Po O O Po Po O O O O Th O O O O O O O O Th Po Th Th O", "tags": "010000111110011101010010010000100010011011011011111011111011000100110000112111222221222122211122112221212111111212222112121212211211222112112121111111111111111111111111", "positions_angstrom": [[1.488, 1.186, 7.067], [3.737, 1.361, 10.168], [5.208, 3.607, 6.411], [2.001, 6.512, 8.632], [0.108, 1.765, 7.761], [2.524, 10.424, 6.841], [10.454, 0.571, 11.666], [10.241, 10.1, 16.349], [1.73, 2.556, 11.42], [4.317, 3.109, 11.915], [5.85, 5.251, 12.53], [10.142, 4.735, 8.061], [2.964, 9.984, 8.36], [8.149, 7.021, 9.849], [4.345, 9.33, 10.26], [3.42, 3.334, 14.869], [0.076, 7.246, 5.267], [9.944, 9.013, 9.961], [6.92, 10.474, 6.28], [5.128, 9.943, 14.668], [5.449, 0.636, 6.613], [6.545, 5.991, 6.553], [4.551, 4.71, 11.784], [3.738, 6.014, 6.276], [5.057, 3.62, 8.027], [9.712, 2.981, 11.673], [7.717, 6.801, 5.797], [5.443, 2.107, 5.934], [2.614, 6.814, 5.443], [1.752, 9.341, 5.909], [2.452, 7.214, 10.003], [5.653, 4.68, 9.091], [9.348, 0.839, 7.252], [1.266, 7.563, 7.636], [6.9, 4.449, 10.135], [9.539, 5.99, 7.241], [3.376, 6.123, 7.861], [3.055, 1.015, 12.892], [8.212, 5.433, 10.256], [9.103, 8.836, 6.382], [3.048, 8.473, 10.832], [0.203, 1.798, 9.371], [10.342, 3.314, 7.281], [0.662, 9.644, 17.571], [9.513, 4.254, 12.685], [9.23, 7.217, 6.197], [3.263, 1.94, 11.605], [8.343, 8.658, 9.86], [4.493, 5.053, 10.166], [9.203, 4.557, 9.326], [0.258, 1.994, 10.965], [4.172, 0.146, 9.238], [3.147, 6.706, 13.369], [8.848, 5.433, 11.76], [7.514, 9.308, 11.072], [0.323, 9.589, 14.905], [4.873, 3.075, 15.543], [7.96, 9.428, 8.477], [8.414, 3.931, 13.83], [1.819, 9.492, 11.027], [6.523, 4.466, 5.985], [3.907, 4.44, 5.848], [3.986, 0.092, 6.094], [0.223, 9.509, 11.283], [1.427, 7.761, 6.019], [8.323, 10.082, 7.05], [9.585, 0.612, 20.924], [3.509, 7.956, 12.302], [5.176, 6.732, 6.086], [1.083, 5.178, 8.672], [6.45, 5.825, 8.203], [5.37, 0.556, 8.233], [7.844, 1.511, 20.388], [10.662, 4.707, 18.346], [7.833, 4.317, 22.832], [4.813, 1.98, 16.836], [6.27, 9.447, 19.172], [9.396, 5.669, 21.012], [7.834, 8.098, 24.211], [0.838, 6.851, 22.63], [4.333, 4.322, 22.842], [6.084, 5.433, 23.115], [4.331, 8.1, 24.217], [7.872, 5.909, 18.71], [6.084, 0.189, 23.124], [0.833, 4.322, 22.841], [9.583, 1.552, 24.604], [7.376, 0.603, 18.54], [2.582, 1.556, 24.611], [4.333, 2.852, 24.235], [6.083, 1.554, 24.602], [0.608, 5.816, 15.439], [7.712, 6.799, 20.555], [0.914, 3.381, 20.548], [2.583, 9.249, 24.648], [2.583, 4.001, 24.654], [9.763, 1.159, 16.235], [7.216, 7.803, 13.537], [9.58, 3.997, 24.653], [0.836, 9.576, 22.832], [4.326, 1.603, 22.648], [4.891, 5.538, 18.638], [2.582, 6.806, 24.595], [0.902, 1.728, 18.408], [7.832, 1.599, 22.646], [0.544, 3.77, 15.899], [9.255, 6.564, 14.467], [6.249, 8.516, 17.425], [5.851, 7.966, 20.443], [9.215, 8.548, 14.124], [0.743, 7.23, 19.461], [4.321, 6.852, 22.631], [0.688, 5.346, 20.174], [0.835, 8.099, 24.216], [6.085, 9.245, 24.643], [2.583, 0.195, 23.129], [7.833, 9.572, 22.825], [7.081, 6.444, 16.225], [4.522, 10.571, 18.984], [4.332, 9.576, 22.832], [8.263, 7.506, 17.447], [0.833, 2.852, 24.236], [4.486, 1.481, 20.558], [9.584, 6.802, 24.583], [1.542, 7.813, 17.864], [9.583, 5.432, 23.115], [2.583, 5.439, 23.12], [4.317, 6.545, 20.324], [6.173, 0.254, 20.968], [6.086, 3.998, 24.654], [8.146, 8.41, 19.303], [2.605, 0.604, 20.95], [6.081, 6.805, 24.582], [0.835, 1.604, 22.649], [7.833, 2.85, 24.232], [0.438, 4.495, 13.42], [8.694, 2.937, 19.328], [9.582, 9.242, 24.641], [2.654, 5.594, 20.931], [10.01, 3.019, 17.675], [9.585, 0.189, 23.124], [4.285, 6.933, 14.494], [7.832, 6.845, 22.628], [0.865, 1.531, 20.498], [10.218, 7.092, 16.798], [6.323, 9.474, 12.833], [6.16, 5.513, 20.933], [6.054, 2.337, 14.715], [7.166, 5.614, 14.233], [3.091, 9.657, 14.658], [1.692, 6.861, 14.044], [6.102, 2.712, 20.214], [3.205, 8.919, 16.53], [3.435, 7.628, 18.808], [6.579, 4.077, 18.468], [2.204, 6.288, 16.625], [10.208, 8.58, 12.47], [8.748, 9.299, 16.273], [7.866, 10.27, 13.88], [3.228, 5.366, 12.475], [5.4, 4.484, 16.162], [2.384, 0.885, 15.519], [7.975, 3.006, 16.856], [4.59, 6.862, 16.778], [3.106, 1.082, 17.803], [7.288, 1.043, 16.071], [1.51, 2.545, 14.256], [3.508, 2.539, 19.15]]}, "run_times": ["melt and quench of 2 cells with the learned potential PET-MAD, 64 runs (168 atoms): 4,283 to 6,099 s each on 4 vCPUs (AMD EPYC).", "r²SCAN relaxation, 128 runs (168 atoms): 510 to 3,477 s each on 16 vCPUs (AMD EPYC, Intel Xeon).", "HSE06 single point, 4 runs (168 atoms): 760 to 1,526 s each on 16 vCPUs (AMD EPYC, Intel Xeon)."]}